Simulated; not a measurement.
{"material": "amorphous Ge₄₄Sb₁₄Se₂₉Te₁₃", "family": "infrared chalcogenide glasses", "design": {"base": "Ge", "second": "Te", "second_percent": 13, "third": "Se", "third_percent": 29, "fourth": "Sb", "fourth_percent": 14}, "nominal_atomic_percent": {"Ge": 44.0, "Sb": 14.0, "Se": 29.0, "Te": 13.0}, "method": "A learned potential (a NEP) cooled 6 melts of about 100 atoms (starting temperature 1200 K) at 0.7 K/ps, under 0.3 GPa, and another, PET-MAD, annealed them. r²SCAN+rVV10 then relaxed each glass's atoms and volume at 0 K. The melts were cooled under a load, which was chosen to bring six trial glasses near their measured densities. So fast a quench leaves more disorder than a real glass has, and the composition may really crystallise or unmix. The cells were relaxed in r²SCAN+rVV10 at one k-point, without spin, first by VASP and then more tightly by our DFT code, which moved a cell's atoms by up to 0.30 Å. The density, the neighbours, the spectrum and HSE06's levels are our DFT code's, of the cells as it left them. The moduli, the formation energy and any dielectric constant are VASP's, of the cells as VASP had left them. A cell counts as relaxed if no force is over 0.15 eV/Å. A learned potential proposes how the ions follow a strain or a field, and directions in which it slides are pinned. That can leave one cell's modulus a fifth too high. The moduli are Voigt's averages, an upper bound. Neighbours are counted within 0.4 Å of the sum of their covalent radii but not across four-membered rings, and their means are over the atoms. The mean bond length averages each kind of bond's median. The formation energy is from the elements' crystals and molecules, whose runs had their own cutoff and k-meshes, with no correction. The electrons' responses are plain r²SCAN's. The spectrum is our DFT code's, of independent electrons on a 2×2×2 mesh, with the empty bands raised by HSE06's shift. Tauc's line is fitted where α is 100,000 to 400,000 per cm. The index is at 1550 nm, from that spectrum alone. The index leaves out the defects' absorption, below the Tauc gap or under 0.25 eV in r²SCAN. A nearly gapless cell's index can be a fifth from the others'. In plain r²SCAN the mean gap of the cells is 0.47 eV at Γ, but 0.25 eV on the spectrum's mesh, so a gap at Γ can overstate a cell's band gap.", "check_against_measurements": {"summary": "Against measurements on chalcogenide films and glasses, this method's mean error, and its root-mean-square error in a change, were: density 3% low and 4% (32 cases, and 1 with no value); Young's modulus 14% low and 20% (32 cases); index 7% high and 11% (18 cases); dielectric constant κ 4% high and 24% (8 cases, and 2 with no value); Tauc gap 22% low and 29% (27 cases). Over amorphous materials of all sorts, they were 1% high and 2% for 50 bond lengths, and 1% high and 13% for 53 coordination numbers. Between like materials the Tauc gap did no better than predicting no change. There were too few cases to judge dielectric constant κ. No formation energy or thermal conductivity was compared. The check didn't have our DFT code's relaxation, spectra and levels, so the errors with those are untested.", "properties": {"density": {"bar": "met", "least_change_taken_as_resolved": "10%"}, "Young's modulus": {"bar": "missed, with an error in a change of 20%, against a bar of 13% and 44% for predicting no change", "least_change_taken_as_resolved": "22%"}, "refractive index": {"bar": "missed, with an error in a change of 11%, against a bar of 3.5% and 22% for predicting no change", "least_change_taken_as_resolved": "13%"}, "mean bond length": {"bar": "missed, with an error in a change of 2.7% among films, against a bar of 2% and 22% for predicting no change", "least_change_taken_as_resolved": "4%"}, "mean coordination number": {"bar": "missed, with an error in a change of 13% (15% among films), against a bar of 10% and 69% for predicting no change", "least_change_taken_as_resolved": "17%"}}, "failed": {"Tauc gap, between like materials": "an error in a change of 29%, against a bar of 9% and 24% for predicting no change"}}, "density_g_per_cm3": {"mean": 5.218, "standard_error": 0.031, "cells": 6}, "youngs_modulus_gpa": null, "refractive_index": {"mean": 4.227, "standard_error": 0.055, "cells": 6}, "tauc_gap_ev": {"mean": 0.588, "standard_error": 0.037, "cells": 6}, "mean_coordination": {"mean": 3.05, "standard_error": 0.012, "cells": 6}, "mean_bond_length_angstrom": {"mean": 2.572, "standard_error": 0.004, "cells": 6}, "formation_energy_ev_per_atom": {"mean": -0.022, "standard_error": 0.003, "cells": 6}, "reuss_lower_bound_on_youngs_modulus_gpa": null, "neighbours": {"Ge": {"Ge": {"number": 1.424, "median_distance_angstrom": 2.501}, "Sb": {"number": 0.47, "median_distance_angstrom": 2.712}, "Se": {"number": 1.284, "median_distance_angstrom": 2.446}, "Te": {"number": 0.557, "median_distance_angstrom": 2.673}}, "Sb": {"Ge": {"number": 1.476, "median_distance_angstrom": 2.712}, "Sb": {"number": 0.667, "median_distance_angstrom": 2.895}, "Se": {"number": 0.655, "median_distance_angstrom": 2.647}, "Te": {"number": 0.405, "median_distance_angstrom": 2.881}}, "Se": {"Ge": {"number": 1.948, "median_distance_angstrom": 2.446}, "Sb": {"number": 0.316, "median_distance_angstrom": 2.647}}, "Te": {"Ge": {"number": 1.885, "median_distance_angstrom": 2.673}, "Sb": {"number": 0.436, "median_distance_angstrom": 2.881}}}, "spectrum": {"note": "Near and below the gap it includes the defect states that so fast a quench leaves. There one cell's transition can dominate, and so coarse a mesh can exaggerate it. Points that those lowest transitions dominate are left out.", "photon_energy_ev": [0.1, 1.1, 1.6, 2.1, 2.6, 3.1, 3.6], "epsilon_2": [0.0, 6.374, 9.224, 11.8, 13.462, 14.586, 14.653]}, "each_cells_hse06_gap_between_levels_at_gamma_ev": [0.614, 0.823, 0.532, 0.704, 0.632, 0.755], "hse06_shift_of_the_spectrum_ev": 0.287, "each_cells_refractive_index": [4.282, 4.148, 4.112, 4.277, 4.445, 4.098], "notes_on_the_results": {"why_null": "Values of youngs_modulus_gpa and reuss_lower_bound_on_youngs_modulus_gpa that aren't known to be sound are left out.", "remarks": ["Cell 1 gave no response to a field. As VASP had left it, its gap in r²SCAN is under 0.25 eV on the spectrum's finer mesh, which is too narrow for a finite field, and its response is left out.", "Cell 2 gave no response to a field. As VASP had left it, its ε∞ was very uneven or far too large, as a level in the gap can make it, and is left out.", "Cell 3 gave no response to a field. As VASP had left it, its gap in r²SCAN is under 0.25 eV, which is too narrow for a finite field.", "Cell 4 gave no response to a field. The electrons didn't reach self-consistency.", "HSE06's highest filled and lowest empty levels at Γ may be a defect's.", "HSE06's shift is how much further apart it puts the six levels on each side of the gap, on average, than r²SCAN does.", "Tauc's line is fitted to the cells' mean r²SCAN spectrum of independent electrons, raised by HSE06's shift, where α is 100,000 to 400,000 cm⁻¹.", "The cells that have a spectrum have a mean density of 5.218 g/cm³.", "These cells' mean spectrum absorbs at the index's wavelength (α is about 40,000 cm⁻¹), so that figure is the real part."]}, "run_times": ["melt and quench on a learned NEP in LAMMPS, and an anneal on PET-MAD-S 1.6, 6 runs (100 atoms): 723 to 1,198 s each on 4 vCPUs (AMD EPYC, Intel Xeon).", "r²SCAN+rVV10 relaxation in our DFT code, 6 runs (100 atoms): 74 to 182 s each on 8 vCPUs (AMD EPYC, Intel Xeon).", "r²SCAN optical spectrum and HSE06 levels in our DFT code, 6 runs (100 atoms): 104 to 267 s each on 16 vCPUs (AMD EPYC, Intel Xeon)."]}